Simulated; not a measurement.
{"formula": "Cu5Ge", "space_group": "C2/m", "property": "Bader charges", "method": {"name": "r²SCAN, with Bader's analysis of the density", "program": "our DFT code", "known_error": "In our tests on over 100 crystals, our DFT code's and VASP's mean charges of an element differed by 0.01 e in the median, and by about 0.3 e at most, in perchlorates, where our DFT code's match a calculation with all the electrons."}, "notes": ["A Bader charge is not an oxidation state: in a salt it's usually smaller, and in an alloy it also counts how the atoms share the space.", "Our own script averages the atoms' charges, and gives any maximum of the density on a bond between two like atoms of a non-metal or metalloid to those atoms.", "Electrons between the atoms, as in an electride, count as an atom's unless the density has a maximum there."], "structure": {"cell": {"a": 8.09, "b": 3.684, "c": 5.127, "beta": 109.12}, "sites": [["Cu", "2a", 0, 0, 0], ["Cu", "4i", 0.3295, 0, 0.671], ["Cu", "4i", 0.3365, 0, 0.1637], ["Ge", "2c", 0, 0, 0.5]], "relaxed_in": "r²SCAN", "starting_structure": "a calculated one from the Alexandria database"}, "values": {"mean_charges_e": {"Cu": 0.02, "Ge": -0.08}, "mean_basin_volumes_Å3": {"Cu": 11.5, "Ge": 14.6}}, "ground_state": {"method": "r²SCAN", "program": "our DFT code", "energy_above_hull_meV_per_atom": 17, "magnetic_order": "none"}, "run_times": {"this_property": ["Our DFT code, r²SCAN single point with Bader charges (6 atoms, 1,470 k-points): 46 s on 4 vCPUs (AMD EPYC)."]}}